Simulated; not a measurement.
{"formula": "La2Mg3Ni2Al", "space_group": "Cm", "property": "electric field gradients and quadrupole couplings", "method": {"name": "r²SCAN", "program": "our DFT code", "known_error": "In our tests on 74 crystals, 83 quadrupole couplings of various elements lay typically 10% from the measured ones, and within 25% four times in five, though small ones can be far off."}, "notes": ["The gradients are for atoms at rest. Vzz is the tensor's principal value of largest size. A coupling is the size of eQVzz/h, for the isotope's tabulated quadrupole moment Q (Stone, IAEA, INDC(NDS)-0833, 2021). A site's number counts its element's sites in the structure's order."], "caution": "Some of these results are doubtful; see the notes after them.", "values": {"sites": {"La1": {"Vzz_1e21_V_per_m2": -7.01, "asymmetry": 0.41, "isotope": "139La", "quadrupole_coupling_size_MHz": 34.9, "highest_NQR_line_MHz": 7.35}, "La2": {"Vzz_1e21_V_per_m2": -6.96, "asymmetry": 0.89, "isotope": "139La", "quadrupole_coupling_size_MHz": 34.7, "highest_NQR_line_MHz": 6.79}, "Mg1": {"Vzz_1e21_V_per_m2": -0.58, "asymmetry": 0.77, "isotope": "25Mg", "quadrupole_coupling_size_MHz": 2.79, "highest_NQR_line_MHz": 0.766}, "Mg2": {"Vzz_1e21_V_per_m2": 0.9, "asymmetry": 0.19, "isotope": "25Mg", "quadrupole_coupling_size_MHz": 4.34, "highest_NQR_line_MHz": 1.29}, "Mg3": {"Vzz_1e21_V_per_m2": 0.62, "asymmetry": 0.47, "isotope": "25Mg", "quadrupole_coupling_size_MHz": 2.99, "highest_NQR_line_MHz": 0.861}, "Ni1": {"Vzz_1e21_V_per_m2": 10.6, "asymmetry": 0.12, "isotope": "61Ni", "quadrupole_coupling_size_MHz": 41.4, "highest_NQR_line_MHz": 20.8}, "Ni2": {"Vzz_1e21_V_per_m2": 6.5, "asymmetry": 0.04, "isotope": "61Ni", "quadrupole_coupling_size_MHz": 25.4, "highest_NQR_line_MHz": 12.7}, "Al": {"Vzz_1e21_V_per_m2": 1.33, "asymmetry": 0.07, "Vzz_axis": "at 71° to its shortest bond (to Ni)", "isotope": "27Al", "quadrupole_coupling_size_MHz": 4.73, "highest_NQR_line_MHz": 1.42}}}, "structure": {"cell": {"a": 9.962, "b": 4.376, "c": 7.843, "beta": 90.43}, "sites": [["La", "2a", 0, 0, 0], ["La", "2a", 0.1042, 0, 0.5156], ["Mg", "2a", 0.3905, 0, 0.3068], ["Mg", "2a", 0.3907, 0, 0.7013], ["Mg", "2a", 0.7083, 0, 0.1963], ["Ni", "2a", 0.2556, 0, 0.985], ["Ni", "2a", 0.8264, 0, 0.5197], ["Al", "2a", 0.7117, 0, 0.811]], "relaxed_in": "r²SCAN", "starting_structure": "a calculated one from the Open Quantum Materials Database"}, "ground_state": {"method": "r²SCAN", "program": "our DFT code", "energy_above_hull_meV_per_atom": 17, "magnetic_order": "none"}, "notes_on_the_results": {"notes": ["By Löwdin's projections, Al's p orbital along the axis of Vzz holds 0.93 electrons, and the two across it 0.94 each on average. These counts move charge from anions to cations, so they compare only between sites with like neighbours, and to about 0.03 electron. In our tests an imbalance of under 0.2 electron followed the gradient poorly.", "The gradient at Ni1 and Ni2 is less sure than the known error says. In our repeats of gradients over 0.3 × 10²¹ V/m² that passed our other checks, our DFT code's and VASP's sizes differed by over a quarter at 17 of 48 sites of Ni and 12 of 44 of Ir, against 4% of all others.", "At La1, La2, Mg1, Mg2, Mg3, Ni1 and Ni2, a coarser mesh of k-points may change the gradient by up to a quarter, or by 0.04 × 10²¹ V/m² where it is small.", "Where the asymmetry is near 1, Vzz's sign and axis say little."]}, "run_times": {"this_property": ["Our DFT code, r²SCAN single point with electric field gradients, 2 runs (8 atoms): 33 s (1,080 k-points) and 67 s (2,520 k-points) on 16 vCPUs (AMD EPYC).", "Our DFT code, r²SCAN single point (8 atoms, 540 k-points): 18 s on 16 vCPUs (AMD EPYC).", "Together these used 31 vCPU-minutes."]}}